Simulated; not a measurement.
{"formula": "Sc3Pd2Ga3", "space_group": "P-62m", "property": "electric field gradients and quadrupole couplings", "method": {"name": "r²SCAN", "program": "our DFT code", "known_error": "In our tests on 74 crystals, 83 quadrupole couplings of various elements lay typically 10% from the measured ones, and within 25% four times in five, though small ones can be far off."}, "notes": ["The gradients are for atoms at rest. Vzz is the tensor's principal value of largest size. A coupling is the size of eQVzz/h, for the isotope's tabulated quadrupole moment Q (Stone, IAEA, INDC(NDS)-0833, 2021).", "The gradient at Pd is what is left of large parts that cancel. In our repeats of gradients over 0.3 × 10²¹ V/m² that passed our other checks, our DFT code's and VASP's sizes differed by over a quarter at 3 of 36 sites of Pd and 12 of 55 of Pt."], "caution": "Some of these results are doubtful; see the notes after them.", "structure": {"cell": {"a": 7.026, "c": 3.381}, "sites": [["Sc", "3f", 0.404, 0, 0], ["Pd", "2d", "1/3", "2/3", 0.5], ["Ga", "3g", 0.7678, 0, 0.5]], "relaxed_in": "r²SCAN", "starting_structure": "a calculated one from the Alexandria database"}, "values": {"sites": {"Sc": {"Vzz_1e21_V_per_m2": 2.52, "asymmetry": 0.47, "isotope": "45Sc", "quadrupole_coupling_size_MHz": 13.4, "highest_NQR_line_MHz": 2.81}, "Pd": {"Vzz_1e21_V_per_m2": 10.3, "asymmetry": 0.0, "isotope": "105Pd", "quadrupole_coupling_size_MHz": 165, "highest_NQR_line_MHz": 49.4}, "Ga": {"Vzz_1e21_V_per_m2": -6.69, "asymmetry": 0.37, "Vzz_axis": "at right angles to c", "isotope": "69Ga", "quadrupole_coupling_size_MHz": 27.6, "highest_NQR_line_MHz": 14.1}}}, "ground_state": {"method": "r²SCAN", "program": "our DFT code", "energy_above_hull_meV_per_atom": 77, "magnetic_order": "none"}, "notes_on_the_results": {"notes": ["By Löwdin's projections, Ga's p orbital along the axis of Vzz holds 0.94 electrons, and the two across it 0.75 each on average. These counts move charge from anions to cations, so they compare only between sites with like neighbours, and to about 0.03 electron. In our tests an imbalance of under 0.2 electron followed the gradient poorly.", "At Sc and Pd, a coarser mesh of k-points may change the gradient by up to a quarter, or by 0.04 × 10²¹ V/m² where it is small."]}, "run_times": {"this_property": ["Our DFT code, r²SCAN single point with electric field gradients (8 atoms, 3,456 k-points): 18 s on 16 vCPUs (AMD EPYC).", "Our DFT code, r²SCAN single point with electric field gradients (8 atoms, 1,539 k-points): 39 s on 4 vCPUs (AMD EPYC).", "Our DFT code, r²SCAN single point (8 atoms, 735 k-points): 31 s on 4 vCPUs (AMD EPYC).", "Together these used 9.5 vCPU-minutes."]}}